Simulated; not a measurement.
{"material": "amorphous SiO₂/largely crystalline HfO₂ with an oxide layer of 75% In and 25% Ge", "family": "dipole layers between amorphous silica and largely crystalline hafnia", "design": {"dopant": "Ge", "codopant": "In", "share": 75}, "added_cations_1e14_per_cm2": {"Ge": 1.81, "In": 5.44}, "method": "Learned potentials made this structure. NEP89 quenched the two films, and PET-MAD relaxed them, and then, with every mass set to 25 u, melted the middle of the stack at 5000 K, held it at 3200 K for 4.5 ps, cooled it to 1400 K in 9 ps and then to 100 K, and relaxed it. r²SCAN at 500 eV (PAW, Γ point, dipole correction) then relaxed it for up to 12 steps, towards 0.12 eV/Å. Atoms tagged 0 stayed where the potentials put them, and those tagged 2 moved as one body. The undoped stacks' and crystalline oxides' values were calculated beforehand in the DFT code, with the same PAW files. A threshold shift is the vacuum step of a blank, which is the same stack with a layer of HfO₂, less this stack's.", "check_against_measurements": "This method missed its check: for six elements, differences between mean shifts were 0.32 V off, where 0.25 was allowed and predicting no change gives 0.44. That supports a large change's direction, and not its size. The other quantities are unchecked. No measured shift was compared for Ge. No measured shift was compared for In.", "limits": "There is no silicon channel, gate metal or fixed charge, and the layer was put at the interface by hand. The potentials have no explicit long-range electrostatics. PET-MAD's energies favour large dipoles more than r²SCAN's do, so it probably exaggerates differences between layers. The slab's free faces can set its gap. The melt's height is fixed by an assumed volume for each oxide, which the added thickness mostly repeats.", "note": "This is one small glass. Its step scatters from glass to glass by 0.6 to 1.2 V, depending on the layer, so only the mean of many is a prediction. A state's shares are as the DFT code divides it among the atoms, and another division would give other shares.", "zero_of_the_shifts": "The blank only adds HfO₂ to HfO₂, which should shift nothing, yet its vacuum step lies 0.26 ± 0.05 V from that of the stack with no layer, for an unknown cause. So the zero of these shifts is unsure by about that much, and those from the blank were mostly more negative than the measured ones. This layer's mean shift is negative from the blank and positive from the stack with no layer, so the calculation doesn't show which way it moves a threshold.", "threshold_shift_of_all_cells_V": {"mean": -0.143, "standard_error": 0.076, "cells": 127, "mean_from_the_stack_with_no_layer": 0.118}, "r2SCAN": {"vacuum_step_hafnia_less_silica_eV": -1.225, "slab_gap_eV": 3.262, "highest_filled_state_shares": {"O": 0.95, "Si": 0.0, "Hf": 0.05, "In": 0.0, "Ge": 0.0}, "lowest_empty_state_shares": {"O": 0.58, "Si": 0.02, "Hf": 0.09, "In": 0.25, "Ge": 0.05}, "threshold_shift_V": 0.429, "largest_force_left_eV_per_angstrom": 0.091, "dopants": {"Ge": {"effective_coordination_number": 3.91, "oxygen_bond_angstrom": 1.756, "share_of_its_oxygens_on_Si": 0.12, "share_of_its_oxygens_on_Hf": 0.62}, "In": {"effective_coordination_number": 5.2, "oxygen_bond_angstrom": 2.145, "share_of_its_oxygens_on_Si": 0.27, "share_of_its_oxygens_on_Hf": 0.73}}, "Si_O_Si_bridges": 44, "oxygens_on_one_Si": 8, "O_O_bonds": 0}, "structure_from_the_learned_potentials": {"cell_angstrom": [10.5, 10.5, 29.0], "elements": "O Si O O Si O O O Si O O O Si Si O O Si O O Si Si Si O O O O O O O Si Si O O Si O Si Si O Si O O O O O O O Si O O Si O Si O Si O Si O O O Si O O O Si O O Si Si O O O O O O Hf O O Hf O Hf O Hf O O Hf O O O O O O Hf O O Hf Hf O O Hf O Hf O O O O O O Hf Hf Hf O Hf O Hf Hf O Hf O O O O Hf O O O Hf Hf O O Hf O O O Hf O O Hf O O O Hf O O O O O O O O O O O In O O In O In Ge In O In Ge O In", "tags": "111010011110011110000000011011011100110100001000111110100110100100001011222122221211212122112121111122112111112221121122112212211222121112221221111111111111111111111", "positions_angstrom": [[0.343, 8.277, 12.527], [0.068, 9.748, 11.862], [6.007, 6.216, 9.168], [5.727, 4.44, 7.419], [4.279, 6.707, 11.915], [9.86, 3.636, 6.019], [4.069, 10.345, 7.758], [7.643, 7.855, 10.586], [2.048, 1.193, 10.921], [6.834, 3.838, 9.774], [5.646, 7.4, 12.483], [3.89, 1.062, 5.416], [5.192, 7.603, 6.204], [6.119, 0.94, 11.269], [0.963, 4.621, 10.02], [3.256, 5.658, 9.039], [1.676, 5.903, 9.296], [2.062, 2.992, 5.768], [9.553, 6.292, 6.177], [6.739, 4.906, 8.577], [4.602, 10.347, 6.213], [10.162, 10.208, 6.645], [0.714, 2.523, 7.956], [4.682, 3.587, 5.331], [3.867, 2.398, 7.674], [7.789, 8.735, 13.106], [2.867, 2.11, 11.913], [0.279, 1.008, 5.848], [8.88, 2.258, 9.161], [8.556, 8.693, 9.527], [3.622, 2.554, 6.054], [1.483, 7.141, 10.367], [5.434, 1.266, 12.739], [6.814, 8.43, 11.884], [6.201, 0.14, 6.38], [4.479, 6.776, 9.047], [1.298, 7.102, 11.972], [0.556, 1.666, 10.398], [4.22, 1.172, 8.7], [2.886, 0.956, 9.585], [7.399, 4.626, 5.443], [4.439, 8.884, 5.506], [8.222, 4.952, 7.89], [5.248, 6.187, 5.409], [5.401, 1.308, 9.821], [1.017, 6.368, 7.885], [5.783, 4.693, 5.827], [9.318, 7.638, 8.513], [0.529, 5.726, 12.315], [0.133, 4.391, 11.422], [2.86, 7.401, 12.624], [5.187, 0.709, 14.271], [1.579, 10.235, 11.519], [8.778, 4.847, 6.344], [6.236, 9.836, 11.295], [7.301, 9.563, 6.883], [8.658, 9.953, 6.104], [0.493, 3.229, 12.456], [4.074, 5.14, 12.16], [10.303, 7.266, 7.269], [7.48, 1.834, 11.299], [10.142, 0.188, 8.199], [4.367, 7.405, 7.574], [8.094, 3.013, 10.356], [7.586, 9.566, 8.486], [0.325, 8.695, 6.615], [10.347, 1.604, 8.967], [0.586, 2.57, 6.34], [9.066, 4.119, 11.058], [6.732, 8.081, 6.481], [9.549, 9.573, 10.579], [4.231, 7.489, 10.46], [8.662, 9.546, 21.654], [5.163, 6.823, 21.853], [1.664, 8.298, 23.239], [6.917, 7.873, 16.415], [3.405, 1.902, 23.663], [10.41, 0.461, 22.133], [5.156, 4.294, 21.657], [10.41, 5.71, 22.14], [1.704, 5.692, 17.52], [5.165, 8.297, 23.244], [3.857, 4.735, 15.105], [3.894, 2.989, 17.462], [6.911, 0.459, 22.14], [9.134, 7.89, 18.642], [6.909, 1.899, 23.668], [6.854, 5.503, 19.894], [10.413, 9.593, 23.606], [1.661, 6.823, 21.851], [6.644, 8.482, 19.243], [8.617, 3.918, 19.371], [1.659, 1.574, 21.847], [10.448, 10.427, 19.784], [8.657, 3.046, 23.244], [1.892, 9.697, 19.461], [3.432, 0.381, 20.057], [1.429, 7.791, 18.895], [8.294, 4.155, 15.734], [6.35, 3.431, 16.21], [1.657, 3.045, 23.24], [6.916, 9.593, 23.616], [10.237, 4.251, 15.215], [8.728, 5.354, 17.699], [3.412, 7.153, 23.663], [5.296, 0.251, 17.739], [3.642, 5.63, 19.891], [5.262, 4.354, 19.561], [10.28, 1.493, 18.037], [2.885, 8.187, 14.698], [10.409, 1.898, 23.664], [3.411, 5.71, 22.138], [8.662, 6.824, 21.852], [2.512, 1.79, 16.489], [10.486, 6.445, 18.402], [8.66, 1.576, 21.851], [10.313, 2.501, 14.15], [5.03, 5.442, 17.703], [3.415, 9.596, 23.615], [10.414, 7.151, 23.667], [8.55, 0.269, 17.884], [8.476, 9.597, 19.492], [5.168, 9.544, 21.658], [5.161, 1.572, 21.854], [3.819, 7.851, 16.459], [8.664, 8.297, 23.241], [6.91, 5.709, 22.141], [10.142, 5.414, 19.959], [6.671, 3.021, 19.081], [3.41, 0.46, 22.137], [6.9, 4.342, 23.618], [1.667, 9.544, 21.654], [1.715, 0.349, 17.787], [5.157, 3.047, 23.243], [6.939, 0.354, 20.085], [9.754, 8.658, 15.548], [5.204, 9.89, 19.577], [8.651, 4.296, 21.66], [6.914, 7.149, 23.669], [1.657, 4.294, 21.657], [3.25, 6.801, 18.267], [10.402, 4.341, 23.614], [3.406, 4.344, 23.615], [3.76, 8.535, 19.117], [9.951, 2.569, 19.648], [10.493, 1.049, 15.707], [4.122, 1.796, 14.864], [8.724, 2.812, 17.411], [8.413, 2.715, 14.375], [4.548, 9.665, 14.376], [1.631, 6.79, 14.915], [6.443, 0.535, 15.32], [6.92, 1.578, 17.269], [1.812, 9.803, 14.917], [1.896, 2.899, 14.771], [8.169, 7.652, 14.744], [7.742, 5.724, 14.81], [3.505, 3.382, 13.336], [4.789, 4.128, 16.447], [5.495, 9.267, 16.289], [10.137, 0.163, 13.213], [1.642, 4.875, 15.619], [0.064, 9.989, 14.881], [1.14, 2.852, 17.303], [7.243, 6.843, 18.163]]}, "structure_after_r2SCAN": {"cell_angstrom": [10.5, 10.5, 29.0], "elements": "O Si O O Si O O O Si O O O Si Si O O Si O O Si Si Si O O O O O O O Si Si O O Si O Si Si O Si O O O O O O O Si O O Si O Si O Si O Si O O O Si O O O Si O O Si Si O O O O O O Hf O O Hf O Hf O Hf O O Hf O O O O O O Hf O O Hf Hf O O Hf O Hf O O O O O O Hf Hf Hf O Hf O Hf Hf O Hf O O O O Hf O O O Hf Hf O O Hf O O O Hf O O Hf O O O Hf O O O O O O O O O O O In O O In O In Ge In O In Ge O In", "tags": "111010011110011110000000011011011100110100001000111110100110100100001011222122221211212122112121111122112111112221121122112212211222121112221221111111111111111111111", "positions_angstrom": [[0.227, 8.321, 12.494], [-0.02, 9.791, 11.819], [5.999, 6.208, 9.178], [5.727, 4.44, 7.419], [4.198, 6.827, 11.874], [9.86, 3.636, 6.019], [4.069, 10.345, 7.758], [7.57, 7.906, 10.565], [2.04, 1.135, 10.907], [6.874, 3.871, 9.799], [5.559, 7.528, 12.452], [3.89, 1.062, 5.416], [5.192, 7.603, 6.204], [6.086, 1.008, 11.191], [0.963, 4.656, 9.98], [3.257, 5.666, 9.054], [1.684, 5.943, 9.288], [2.062, 2.992, 5.768], [9.553, 6.292, 6.177], [6.739, 4.906, 8.577], [4.602, 10.347, 6.213], [10.162, 10.208, 6.645], [0.714, 2.523, 7.956], [4.682, 3.587, 5.331], [3.867, 2.398, 7.674], [7.642, 9.077, 12.948], [2.882, 1.983, 11.932], [0.279, 1.008, 5.848], [8.892, 2.284, 9.121], [8.533, 8.69, 9.511], [3.622, 2.554, 6.054], [1.447, 7.193, 10.331], [5.431, 1.426, 12.626], [6.684, 8.566, 11.784], [6.201, 0.14, 6.38], [4.479, 6.776, 9.047], [1.231, 7.187, 11.933], [0.55, 1.657, 10.403], [4.22, 1.172, 8.7], [2.887, 0.913, 9.58], [7.399, 4.626, 5.443], [4.439, 8.884, 5.506], [8.222, 4.952, 7.89], [5.248, 6.187, 5.409], [5.41, 1.44, 9.753], [1.017, 6.368, 7.885], [5.783, 4.693, 5.827], [9.318, 7.638, 8.513], [0.477, 5.804, 12.266], [0.169, 4.446, 11.384], [2.783, 7.534, 12.553], [5.033, 0.983, 14.134], [1.524, 10.19, 11.489], [8.778, 4.847, 6.344], [6.027, 9.898, 11.128], [7.301, 9.563, 6.883], [8.658, 9.953, 6.104], [0.725, 3.354, 12.416], [3.941, 5.261, 12.07], [10.303, 7.266, 7.269], [7.518, 1.78, 11.226], [10.142, 0.188, 8.199], [4.367, 7.405, 7.574], [8.116, 3.002, 10.342], [7.586, 9.566, 8.486], [0.325, 8.695, 6.615], [10.347, 1.604, 8.967], [0.586, 2.57, 6.34], [9.12, 4.041, 11.105], [6.732, 8.081, 6.481], [9.503, 9.6, 10.525], [4.201, 7.572, 10.403], [8.168, 10.054, 21.233], [4.669, 7.331, 21.432], [1.17, 8.805, 22.818], [6.485, 7.965, 15.878], [2.911, 2.409, 23.241], [9.916, 0.968, 21.711], [4.662, 4.801, 21.235], [9.916, 6.217, 21.718], [1.25, 6.066, 17.339], [4.671, 8.804, 22.822], [3.528, 5.072, 14.872], [3.798, 3.602, 17.389], [6.417, 0.967, 21.719], [8.533, 8.305, 18.397], [6.415, 2.406, 23.247], [6.378, 5.978, 19.505], [9.919, 10.1, 23.185], [1.167, 7.33, 21.43], [6.025, 9.136, 18.329], [8.25, 4.402, 18.977], [1.166, 2.081, 21.426], [9.96, 10.908, 19.375], [8.163, 3.553, 22.822], [1.401, 10.119, 19.113], [2.916, 0.936, 19.638], [0.916, 8.312, 18.377], [8.071, 4.472, 15.255], [6.103, 3.928, 15.831], [1.163, 3.553, 22.819], [6.422, 10.1, 23.195], [10.075, 4.409, 15.01], [8.338, 5.815, 17.213], [2.919, 7.661, 23.241], [4.515, 0.866, 17.306], [3.216, 6.068, 19.505], [4.772, 4.74, 19.149], [9.981, 1.978, 17.718], [2.69, 8.497, 14.542], [9.916, 2.406, 23.243], [2.917, 6.218, 21.716], [8.168, 7.331, 21.431], [2.548, 2.099, 16.492], [9.972, 6.949, 17.93], [8.166, 2.084, 21.429], [10.179, 2.658, 13.996], [4.759, 5.991, 17.375], [2.921, 10.103, 23.193], [9.92, 7.658, 23.246], [8.131, 0.768, 17.526], [7.996, 10.093, 19.068], [4.674, 10.051, 21.236], [4.667, 2.08, 21.433], [3.548, 8.28, 16.343], [8.17, 8.804, 22.819], [6.416, 6.216, 21.72], [9.672, 5.954, 19.528], [6.332, 3.49, 18.722], [2.916, 0.967, 21.716], [6.407, 4.849, 23.196], [1.173, 10.052, 21.232], [1.379, 0.677, 17.43], [4.663, 3.555, 22.821], [6.404, 0.785, 19.652], [9.532, 8.851, 15.535], [4.622, 10.423, 19.15], [8.158, 4.803, 21.238], [6.421, 7.657, 23.247], [1.164, 4.802, 21.236], [2.744, 7.292, 17.981], [9.909, 4.849, 23.192], [2.912, 4.852, 23.193], [3.212, 8.956, 19.029], [9.58, 3.069, 19.32], [10.053, 1.277, 15.532], [4.044, 2.144, 14.72], [8.445, 3.272, 17.061], [8.28, 2.987, 13.977], [4.342, 9.978, 14.243], [1.48, 7.062, 14.819], [6.269, 0.833, 15.229], [6.528, 2.081, 17.012], [1.563, 10.052, 14.807], [1.748, 3.012, 14.773], [8.014, 7.9, 14.508], [7.803, 5.979, 14.14], [3.185, 3.537, 13.185], [4.584, 4.666, 16.166], [5.325, 9.604, 16.181], [10.003, 0.259, 13.095], [1.409, 5.096, 15.523], [-0.172, 10.194, 14.825], [1.058, 3.165, 17.193], [6.72, 7.204, 17.778]]}, "run_times": ["melt and quench of 2 cells with the learned potential PET-MAD, 64 runs (165 atoms): 2,403 to 6,592 s each on 4 vCPUs (AMD EPYC, Intel Xeon).", "r²SCAN relaxation, 128 runs (165 atoms): 144 to 1,420 s each on 16 vCPUs (AMD EPYC, Intel Xeon).", "HSE06 single point, 4 runs (165 atoms): 436 to 690 s each on 16 vCPUs (AMD EPYC, Intel Xeon)."]}